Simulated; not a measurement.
{"formula": "Ba6S5I", "space_group": "C2/m", "property": "relaxed structure and formation energy", "method": {"name": "r²SCAN+rVV10", "program": "dft"}, "notes": ["A learned potential took the relaxation's first steps, and DFT finished it. No distortion of lower symmetry was looked for, except any that an order of spins or orbitals brings, so the crystal may be unstable against one.", "The values with spin–orbit coupling rest on a further run, with no atom moved. All the others leave it out.", "The hull is built from a list of measured and predicted phases of these elements, in the same method. Most of those were relaxed by a learned potential and then loosely by DFT, which in a few left the potential's cell as it was.", "The states at the Fermi level are averaged over about 0.1 eV.", "A label such as Ba1 counts that element's sites, in the structure's order.", "The formation energy is relative to bcc Ba, orthorhombic S₈ and solid I₂.", "Our list of phases has no other structure of this formula, so none was compared."], "values": {"formation_energy_eV_per_atom": -2.308, "energy_above_hull_meV_per_atom": 7, "cohesive_energy_eV_per_atom": 4.82, "band_gap_eV": 0.0, "states_at_fermi_level_per_eV_per_atom": 0.23, "unenhanced_sommerfeld_coefficient_mJ_per_K2_per_mol_of_atoms": 0.54, "density_g_per_cm3": 4.55, "volume_Å3_per_atom": 33.82, "magnetic_order": "none", "formation_energy_with_spin_orbit_eV_per_atom": -2.306, "band_gap_with_spin_orbit_eV": 0.0, "states_at_fermi_level_with_spin_orbit_per_eV_per_atom": 0.23, "dimensions_of_bonding": 3, "is_polar": false, "nearest_neighbours_Å": {"Ba–S": 3.04, "Ba–I": 3.43}, "neighbours": {"Ba1": "5 S (1 at 3.04, 2 at 3.20 and 2 at 3.23 Å) and 1 I at 3.43 Å [BaS₅I octahedron, angles 86 to 94°]", "Ba2": "5 S at 3.09 to 3.28 Å and 1 I at 3.43 Å [BaS₅I octahedron, angles 85 to 94°]", "S1": "6 Ba (2 at 3.04 and 4 at 3.27 Å)", "S2": "6 Ba (2 at 3.09, 2 at 3.20 and 2 at 3.28 Å)", "S3": "6 Ba (2 at 3.20, 2 at 3.21 and 2 at 3.23 Å)", "I": "6 Ba at 3.43 Å"}, "lowest_mixture_of_other_formulas": [{"formula": "BaS", "space_group": "Fm-3m", "share_of_atoms": 0.667, "formation_energy_eV_per_atom": -2.448, "structure_is_from": "the Materials Project"}, {"formula": "Ba2SI", "space_group": "R-3m", "share_of_atoms": 0.333, "formation_energy_eV_per_atom": -2.049, "structure_is_from": "Alexandria"}], "energy_above_that_mixture_meV_per_atom": 7}, "structure": {"cell": {"a": 7.938, "b": 13.716, "c": 7.912, "beta": 109.57}, "sites": [["Ba", "4i", 0.2326, 0, 0.7628], ["Ba", "8j", 0.2343, 0.1784, 0.2395], ["S", "2a", 0, 0, 0], ["S", "4g", 0, 0.3393, 0], ["S", "4h", 0, 0.1674, 0.5], ["I", "2d", 0, 0.5, 0.5]], "relaxed_in": "r²SCAN+rVV10", "before_relaxation": {"source": "a calculated one from the Alexandria database", "space_group": "C2/m", "cell": {"a": 8.024, "b": 13.876, "c": 7.999, "beta": 109.6}, "sites": [["Ba", "4i", 0.2322, 0, 0.7638], ["Ba", "8j", 0.2338, 0.1789, 0.2398], ["S", "2a", 0, 0, 0], ["S", "4g", 0, 0.3387, 0], ["S", "4h", 0, 0.1674, 0.5], ["I", "2d", 0, 0.5, 0.5]]}}, "notes_on_the_results": {"notes": ["Through its 5 S and 1 I, each Ba shares edges with 12 Ba, and corners with 6 Ba (Ba–S/I–Ba 171 to 180°).", "The relaxed crystal is itself among the listed phases, one from Alexandria.", "No moments survive from a start with parallel spins.", "Its Fermi level lies about 0.6 eV above a gap of about 2.6 eV, with 1 electron between them for every 12 atoms."], "on_the_method": {"known_error": "On compounds with a large volume per atom in our tests, it missed measured formation enthalpies by 0.06 eV per atom and volumes by 1.7% on average. Its competing phases and elements may have used any of our builds. Put on one zero, their energies agreed within 0.13 meV per atom in nine of ten, but about one magnetic run in fifty ended in another state."}}, "run_times": {"relaxation_and_ground_state": ["The learned potential PET-MAD, first guess at the structure, which DFT may not use (12 atoms): 15 s on 4 vCPUs (AMD EPYC).", "r²SCAN+rVV10 single point (12 atoms, 3×3×3 k-mesh, spin-polarised): 21 s on 4 vCPUs (Intel Xeon).", "r²SCAN+rVV10 single point, 3 runs (12 atoms): from 7 s (240 k-points) to 11 s (100 k-points, spin-polarised, light settings) on 16 vCPUs, summing to 25 s.", "r²SCAN+rVV10 relaxation (12 atoms, 96 k-points, 4 steps): 13 s on 16 vCPUs (Intel Xeon).", "r²SCAN+rVV10 single point with band energies (12 atoms, 5×5×5 k-mesh, bands at 193 k-points): 24 s on 16 vCPUs (Intel Xeon).", "r²SCAN+rVV10 single point with density of states (12 atoms, 60 k-points, 480-point k-mesh for the density of states): 23 s on 16 vCPUs (Intel Xeon).", "r²SCAN+rVV10+SOC single point with density of states (12 atoms, 60 k-points, 480-point k-mesh for the density of states): 24 s on 16 vCPUs (AMD EPYC).", "Together these used 31 vCPU-minutes."]}}